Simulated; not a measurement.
{"series": "recombinative desorption, as the reaction changes (crystal: Si₀.₂₅Ge₀.₇₅; face: (001)-2×1; cover of the other sites: none; site: the two atoms of one dimer)", "what_changes": "the reaction", "about": "These values are gathered from the members' own records, and the series may have further members that aren't given here. A pair of members is compared in the methods that have both. The methods disagree on it if two put it in opposite orders, each by more than any stated margin, and it's otherwise too close to tell if one is within that margin. Signs are counted likewise. A percentage is null where the mean size is within the margin. Agreement between methods doesn't show that they're right.", "quantities": [{"quantity": "the largest rise on the whole way from the reactants to the products, any desorption included, in eV", "methods_and_checks": ["Plane-wave PAW DFT on slabs in the DFT code, with no zero-point terms. A learned potential proposed the structures, r²SCAN+rVV10 converged them, and any other method is a single point on those. This sort of step missed our check against measurements. Against 6 measured barriers to the desorption of H₂ from Si, Ge and diamond, and of HCl and HBr from Ge, with zero-point terms added and the lowest of our mechanisms for each, r²SCAN+rVV10 was off by 0.33 eV on average (15% of their mean size), and too high in 4. On the same structures the error was 0.34 eV (15%) in HSE06-D3(BJ), 0.43 eV (19%) in rev-vdW-DF2, 0.49 eV (21%) in RPBE. Of 8 differences over 0.3 eV between those cases, r²SCAN+rVV10 had the right sign in 8, and was off by 0.63 eV (39%) on average. Most of the references rest on desorption peaks with an assumed prefactor, and are uncertain by about 15%. The largest misses, on diamond, are each for one mechanism. RPBE has no dispersion term, so can put a state that dispersion binds, as it does a large adsorbed molecule, far too high. The methods' agreement is therefore also counted without it."], "members": [{"member": "Cl* + H* → HCl(g), at the two atoms of one dimer (Si–Cl and Si–H)", "note": "No saddle was found. Its own record lists a doubt.", "r²SCAN+rVV10": 2.88, "HSE06-D3(BJ)": 2.79, "rev-vdW-DF2": 2.56, "RPBE": 2.24}, {"member": "H* + H* → H₂(g), at the two atoms of one dimer (Si–H and Si–H)", "r²SCAN+rVV10": 2.46, "HSE06-D3(BJ)": 2.42, "rev-vdW-DF2": 2.26, "RPBE": 2.27}], "agreement": {"margin": 0.03, "all methods but RPBE": {"on_each_member's_sign": {"agree": 2, "disagree": 0}, "on_each_pair's_order": {"agree": 1, "disagree": 0}}, "all methods": {"on_each_member's_sign": {"agree": 2, "disagree": 0}, "on_each_pair's_order": {"agree": 0, "disagree": 0, "too_close_to_tell": 1}}, "HSE06-D3(BJ) against r²SCAN+rVV10": {"on_each_member's_sign": {"agree": 2, "disagree": 0}, "on_each_pair's_order": {"agree": 1, "disagree": 0}, "mean_difference": -0.065, "mean_absolute_difference_as_percent_of_the_mean_size": 2.4, "mean_absolute_difference_in_changes_between_members_as_percent_of_their_mean_size": 11.9}, "rev-vdW-DF2 against r²SCAN+rVV10": {"on_each_member's_sign": {"agree": 2, "disagree": 0}, "on_each_pair's_order": {"agree": 1, "disagree": 0}, "mean_difference": -0.26, "mean_absolute_difference_as_percent_of_the_mean_size": 9.7, "mean_absolute_difference_in_changes_between_members_as_percent_of_their_mean_size": 28.6}, "RPBE against r²SCAN+rVV10": {"on_each_member's_sign": {"agree": 2, "disagree": 0}, "on_each_pair's_order": {"agree": 0, "disagree": 0, "too_close_to_tell": 1}, "mean_difference": -0.415, "mean_absolute_difference_as_percent_of_the_mean_size": 15.5, "mean_absolute_difference_in_changes_between_members_as_percent_of_their_mean_size": 107.1}}}, {"quantity": "the reaction energy, in eV", "methods_and_checks": ["Plane-wave PAW DFT on slabs in the DFT code, with no zero-point terms. A learned potential proposed the structures, r²SCAN+rVV10 converged them, and any other method is a single point on those. This sort of step missed our check against measurements. Against 6 measured barriers to the desorption of H₂ from Si, Ge and diamond, and of HCl and HBr from Ge, with zero-point terms added and the lowest of our mechanisms for each, r²SCAN+rVV10 was off by 0.33 eV on average (15% of their mean size), and too high in 4. On the same structures the error was 0.34 eV (15%) in HSE06-D3(BJ), 0.43 eV (19%) in rev-vdW-DF2, 0.49 eV (21%) in RPBE. Of 8 differences over 0.3 eV between those cases, r²SCAN+rVV10 had the right sign in 8, and was off by 0.63 eV (39%) on average. Most of the references rest on desorption peaks with an assumed prefactor, and are uncertain by about 15%. The largest misses, on diamond, are each for one mechanism. RPBE has no dispersion term, so can put a state that dispersion binds, as it does a large adsorbed molecule, far too high. The methods' agreement is therefore also counted without it."], "members": [{"member": "Cl* + H* → HCl(g), at the two atoms of one dimer (Si–Cl and Si–H)", "note": "Its own record lists a doubt.", "r²SCAN+rVV10": 2.88, "HSE06-D3(BJ)": 2.79, "rev-vdW-DF2": 2.56, "RPBE": 2.24}, {"member": "H* + H* → H₂(g), at the two atoms of one dimer (Si–H and Si–H)", "r²SCAN+rVV10": 2.03, "HSE06-D3(BJ)": 1.97, "rev-vdW-DF2": 1.69, "RPBE": 1.56}], "agreement": {"margin": 0.03, "all methods but RPBE": {"on_each_member's_sign": {"agree": 2, "disagree": 0}, "on_each_pair's_order": {"agree": 1, "disagree": 0}}, "all methods": {"on_each_member's_sign": {"agree": 2, "disagree": 0}, "on_each_pair's_order": {"agree": 1, "disagree": 0}}, "HSE06-D3(BJ) against r²SCAN+rVV10": {"on_each_member's_sign": {"agree": 2, "disagree": 0}, "on_each_pair's_order": {"agree": 1, "disagree": 0}, "mean_difference": -0.075, "mean_absolute_difference_as_percent_of_the_mean_size": 3.1, "mean_absolute_difference_in_changes_between_members_as_percent_of_their_mean_size": 3.5}, "rev-vdW-DF2 against r²SCAN+rVV10": {"on_each_member's_sign": {"agree": 2, "disagree": 0}, "on_each_pair's_order": {"agree": 1, "disagree": 0}, "mean_difference": -0.33, "mean_absolute_difference_as_percent_of_the_mean_size": 13.4, "mean_absolute_difference_in_changes_between_members_as_percent_of_their_mean_size": 2.4}, "RPBE against r²SCAN+rVV10": {"on_each_member's_sign": {"agree": 2, "disagree": 0}, "on_each_pair's_order": {"agree": 1, "disagree": 0}, "mean_difference": -0.555, "mean_absolute_difference_as_percent_of_the_mean_size": 22.6, "mean_absolute_difference_in_changes_between_members_as_percent_of_their_mean_size": 20.0}}}]}